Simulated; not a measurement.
{"reaction": "TiCp2Cl2 + HF → TiCp2FCl + HCl", "what": "Exchange of Cl in dichlorobis(cyclopentadienyl)titanium with HF, in the gas", "ligands": {"Cp": "cyclopentadienyl"}, "about": "Each species is calculated as one uncharged molecule in vacuum, in its lowest form found, whatever its form in a real solid, liquid or vapour. Molecules are chosen to fill series, and some have never been made.", "series": ["Exchange of Cl in MCp2Cl2 with HF, in the gas", "Exchange of Cl in TiCp2Cl2 with a co-reactant, in the gas"], "method": {"program": "The DFT code, in Gaussian basis sets, with all electrons and scalar relativity (X2C).", "structures": "Shapes, conformers and spins were searched with the learned potential OrbMol-v2. The lowest few of each spin were then relaxed in PBE0-D3(BJ), which also gave the harmonic vibrations. That used x2c-TZVPPall on C and H, and the energies' basis on other atoms.", "energies": "Single points on those structures, each with a search for lower electronic states, in x2c-TZVPPall (quadruple zeta from K on) with added diffuse functions, and with no counterpoise correction. Open shells are unrestricted, and so is a singlet where that lowers it. Each species has the spin that is lowest in ωB97M-V, which is the main method. ωB97M(2) is a double hybrid.", "CCSD(T)": "On restricted Hartree–Fock orbitals, in x2c-TZVPPall, plus MP2's change on going to x2c-QZVPPall with added diffuse functions. Hf to Hg instead have cc-pwCVTZ-PP and cc-pwCVQZ-PP, with core potentials. The valence is correlated, with any shells just under it, and the rest is frozen. It isn't extrapolated to a complete basis.", "thermal_terms": "An ideal gas at 1 bar, of rigid rotors with PBE0-D3(BJ)'s unscaled harmonic vibrations. The entropy of modes under about 100 cm⁻¹ is damped by Grimme's formula. Only one conformer counts, so entropies and free energies of floppy molecules are rough. All the methods share these terms, and the spin–orbit shift.", "charges_and_bond_orders": "Intrinsic charges and spin populations come from the DFT code's own form of intrinsic atomic orbitals, and bond orders are Wiberg–Mayer indices in similar orbitals.", "spin_orbit_coupling": "Only degenerate radicals' first-order lowering is counted, from their PBE0 orbitals, or for a free atom from the DFT code's built-in PBE atom."}, "check_against_measurements": "This reaction counts as unchecked, as the check had too few cases like it. On 30 measured exchange enthalpies (nearly all the mean, per ligand, of replacing all of a centre's halides, methyls or hydrides with HF or water), ωB97M-V is off by a mean of 5 kJ/mol (11%), and passes the marks that were set beforehand.", "check_of_the_search": "Of 139 random reactions that were searched again, with 2.5 times the effort and other random starts, 0 of 263 species and 2 of 32 saddles came out over 4 kJ/mol lower. The largest fall in a barrier was 41 kJ/mol (13%). The reaction enthalpies moved by a mean of 0.1 kJ/mol (0.04%). That leaves out 1 whose repeat hadn't ended.", "products_less_reactants": {"enthalpy_at_298_K_kJ_per_mol": {"ωB97M-V": -13.4, "PBE0-D3(BJ)": -5.3, "r²SCAN-D4": -19.7, "ωB97M(2)": -2.8, "CCSD(T)": -1.8}, "agreement": "The 5 values leave its sign open, as at least one is within 4 kJ/mol of zero. They span 18 kJ/mol, or 133% of ωB97M-V's.", "its_parts_kJ_per_mol": {"ωB97M-V electronic energy": -7.1, "spin–orbit shift": 0.0, "PBE0-D3(BJ) zero-point energy": -5.6, "heating to 298 K": -0.7}, "PBE0-D3(BJ)_entropy_at_298_K_J_per_mol_K": 11, "ωB97M-V_Gibbs_energy_at_1_bar_kJ_per_mol": {"298 K": -17, "500 K": -19, "700 K": -21}, "D3(BJ)_dispersion's_part_of_PBE0's_value_kJ_per_mol": 9.0}, "barrier": {"path": "One step, in the reactant's spin, in which one molecule of the co-reactant binds to the centre, and passes a hydrogen to the leaving ligand's donor atom. No other mechanism was searched, and one may be faster. Any complex of the two reactants isn't calculated here. Where a Lewis acid meets a base such as NH3 or H2O, the barrier from their complex can be higher by 100 kJ/mol or more.", "search": "It's the lowest found in 32 tries with the learned potential OrbMol-v2, refined in PBE0-D3(BJ). Only the potential's own saddle, which lies close by, was followed downhill to both sides.", "check_against_measurements": "This kind of step is unchecked, as the check had no such case. A check on 9 measured activation energies (of β-hydride elimination from alkyls of B, Al and Ga, and of the decay of SiH4, Si2H6 and GeH4) missed its marks, as only 5 gave a saddle in PBE0. With ωB97M-V added for such saddles, 9 of the same cases give one, and ωB97M-V is off by a mean of 10 kJ/mol (6.3%), and most on Si2H6, whose saddle lies under its products. Its changes between like molecules are 83% off, and too few are clear for a verdict.", "from_the_separate_reactants_to_the_saddle_without_tunnelling": {"enthalpy_at_298_K_kJ_per_mol": {"ωB97M-V": 45.7, "PBE0-D3(BJ)": 46.8, "r²SCAN-D4": 39.2, "ωB97M(2)": 43.6, "CCSD(T)": 46.6}, "agreement": "The 5 values agree on its sign. They span 8 kJ/mol, or 17% of ωB97M-V's.", "its_parts_kJ_per_mol": {"ωB97M-V electronic energy": 44.2, "spin–orbit shift": 0.0, "PBE0-D3(BJ) zero-point energy": 6.3, "heating to 298 K": -4.8}, "PBE0-D3(BJ)_entropy_at_298_K_J_per_mol_K": -141, "ωB97M-V_Gibbs_energy_at_1_bar_kJ_per_mol": {"298 K": 88, "500 K": 118, "700 K": 148}, "D3(BJ)_dispersion's_part_of_PBE0's_value_kJ_per_mol": -7.2}, "saddle_in_PBE0-D3(BJ)": {"imaginary_wavenumber_cm⁻¹": 92, "breaking": [{"bond": "F–H", "length_Å": 0.963, "order": 0.58}, {"bond": "Ti–Cl", "length_Å": 2.654, "order": 0.44}], "forming": [{"bond": "Cl–H", "length_Å": 1.842, "order": 0.23}, {"bond": "Ti–F", "length_Å": 2.484, "order": 0.14}], "moving_hydrogen's_intrinsic_charge_e": 0.42, "centre's_intrinsic_charge_e": 1.24, "atoms_Å": "Ti 0.000 0.000 0.000; C -0.174 -0.367 -2.351; C -1.114 0.617 -2.025; C -2.083 0.031 -1.177; C -1.724 -1.305 -0.967; C -0.516 -1.551 -1.663; H 0.704 -0.229 -2.956; H -1.081 1.654 -2.318; H -2.923 0.539 -0.738; H -2.284 -2.014 -0.382; H 0.038 -2.476 -1.684; C 1.410 -0.467 1.874; C 0.237 0.103 2.372; C -0.840 -0.757 2.049; C -0.301 -1.899 1.418; C 1.076 -1.709 1.276; H 2.392 -0.025 1.892; H 0.150 1.066 2.842; H -1.880 -0.570 2.265; H -0.850 -2.764 1.085; H 1.765 -2.375 0.784; Cl 2.430 -0.405 -0.989; Cl -1.141 1.989 0.702; F 1.373 2.007 -0.508; H 2.051 1.389 -0.801"}}, "rates": {"method": "Transition-state theory for this one path, with no tunnelling or recrossing, for a free precursor molecule in 100 Pa of the co-reactant. It's capped where the step or its reverse would outrun the collisions of hard spheres 5 Å across. Where the two bind by over about 90 kJ/mol, most of the precursor can be held as their complex, and reacts more slowly than this. It's the forward rate alone, in the high-pressure limit, so a small molecule at a reactor's pressure can be far slower, and a surface far faster. The rates aren't checked against measurements, and an error of 10 kJ/mol changes one 8-fold at 300 °C. The methods share their entropies, whose error can be tenfold too, and isn't in the spread.", "200 °C": {"log10_of_the_rate_per_s": {"ωB97M-V": -2.6, "PBE0-D3(BJ)": -2.7, "r²SCAN-D4": -1.8, "ωB97M(2)": -2.3, "CCSD(T)": -2.7}, "spread_across_methods_in_powers_of_ten": 0.8, "in_ωB97M-V": {"set_by": "the saddle", "ΔH_kJ_per_mol": 45, "log10_of_the_prefactor_of_exp(−ΔH/RT)_per_s": 2.4}}, "300 °C": {"log10_of_the_rate_per_s": {"ωB97M-V": -1.7, "PBE0-D3(BJ)": -1.8, "r²SCAN-D4": -1.1, "ωB97M(2)": -1.5, "CCSD(T)": -1.7}, "spread_across_methods_in_powers_of_ten": 0.7, "in_ωB97M-V": {"set_by": "the saddle", "ΔH_kJ_per_mol": 45, "log10_of_the_prefactor_of_exp(−ΔH/RT)_per_s": 2.4}}, "400 °C": {"log10_of_the_rate_per_s": {"ωB97M-V": -1.0, "PBE0-D3(BJ)": -1.1, "r²SCAN-D4": -0.5, "ωB97M(2)": -0.8, "CCSD(T)": -1.1}, "spread_across_methods_in_powers_of_ten": 0.6, "in_ωB97M-V": {"set_by": "the saddle", "ΔH_kJ_per_mol": 45, "log10_of_the_prefactor_of_exp(−ΔH/RT)_per_s": 2.5}}}, "species": [{"species": "TiCp2Cl2", "name": "dichlorobis(cyclopentadienyl)titanium", "formula": "C10H10Cl2Ti", "spin": "singlet", "starts_relaxed": {"by the learned potential": 32, "by DFT, until clearly higher": 1}, "in_PBE0-D3(BJ)": {"bonds_to_the_centre": [{"ligand": "Cp", "count": 2, "binds": "by 5 of its 5 possible donor atoms", "distances_Å": {"Ti–C": [2.354, 2.368, 2.379, 2.396, 2.403]}, "sum_of_those_bonds'_orders": 1.38, "ligand's_intrinsic_charge_e": -0.15}, {"ligand": "Cl", "count": 2, "distances_Å": {"Ti–Cl": 2.319}, "bond_order": 0.79, "relaxed_force_constant_N_per_m": 143, "ligand's_intrinsic_charge_e": -0.45}], "angles_degrees": {"Cl–Ti–Cl": [97], "Cl–Ti–Cp": [105, 107], "Cp–Ti–Cp": [131]}, "centre's_charge_e": {"intrinsic": 1.2, "Bader": 1.88}, "dipole_moment_D": 4.92, "highest_filled_level_eV": -6.71, "orbital_gap_eV": 4.3, "zero_point_energy_kJ_per_mol": 457.0, "entropy_at_298_K_J_per_mol_K": 453, "strongest_harmonic_infrared_bands_[cm⁻¹,km/mol]": [[248, 27], [384, 36], [408, 32], [422, 32], [844, 282]], "atoms_Å": "Ti 0.000 0.000 0.000; C -0.469 -0.637 -2.269; C -1.207 0.523 -2.002; C -2.151 0.219 -0.993; C -1.984 -1.125 -0.635; C -0.917 -1.653 -1.403; H 0.352 -0.717 -2.960; H -1.046 1.493 -2.441; H -2.842 0.915 -0.547; H -2.556 -1.659 0.106; H -0.532 -2.659 -1.358; C 1.423 -0.187 1.918; C 0.164 0.208 2.388; C -0.761 -0.807 2.076; C -0.048 -1.864 1.458; C 1.293 -1.474 1.348; H 2.321 0.408 1.931; H -0.072 1.157 2.837; H -1.816 -0.789 2.298; H -0.467 -2.797 1.118; H 2.081 -2.033 0.870; Cl 2.060 0.220 -1.041; Cl -0.360 2.263 0.356"}}, {"species": "HF", "name": "hydrogen fluoride", "formula": "HF", "smiles": "F", "spin": "singlet"}, {"species": "TiCp2FCl", "name": "chlorobis(cyclopentadienyl)fluorotitanium", "formula": "C10H10ClFTi", "spin": "singlet", "starts_relaxed": {"by the learned potential": 32, "by DFT, until clearly higher": 1}, "in_PBE0-D3(BJ)": {"bonds_to_the_centre": [{"ligand": "Cp", "count": 2, "binds": "by 5 of its 5 possible donor atoms", "distances_Å": {"Ti–C": [2.359, 2.384, 2.389, 2.403, 2.41]}, "sum_of_those_bonds'_orders": 1.32, "ligand's_intrinsic_charge_e": -0.18}, {"ligand": "F", "count": 1, "distances_Å": {"Ti–F": 1.812}, "bond_order": 0.78, "relaxed_force_constant_N_per_m": 305, "ligand's_intrinsic_charge_e": -0.51}, {"ligand": "Cl", "count": 1, "distances_Å": {"Ti–Cl": 2.326}, "bond_order": 0.76, "relaxed_force_constant_N_per_m": 144, "ligand's_intrinsic_charge_e": -0.47}], "angles_degrees": {"Cl–Ti–Cp": [106], "Cl–Ti–F": [97], "Cp–Ti–Cp": [132], "Cp–Ti–F": [105, 106]}, "centre's_charge_e": {"intrinsic": 1.34, "Bader": 1.99}, "dipole_moment_D": 4.25, "highest_filled_level_eV": -6.69, "orbital_gap_eV": 4.68, "zero_point_energy_kJ_per_mol": 458.3, "entropy_at_298_K_J_per_mol_K": 452, "strongest_harmonic_infrared_bands_[cm⁻¹,km/mol]": [[397, 42], [423, 52], [603, 32], [644, 67], [838, 271]], "atoms_Å": "Ti 0.000 0.000 0.000; C -1.964 -1.221 -0.578; C -0.899 -1.675 -1.397; C -0.546 -0.622 -2.264; C -1.328 0.490 -1.942; C -2.212 0.118 -0.895; H -2.475 -1.802 0.173; H -0.459 -2.659 -1.384; H 0.271 -0.635 -2.966; H -1.240 1.475 -2.367; H -2.920 0.770 -0.410; C 1.419 -0.033 1.930; C 0.118 0.242 2.391; C -0.694 -0.866 2.102; C 0.119 -1.845 1.477; C 1.421 -1.329 1.382; H 2.248 0.656 1.931; H -0.212 1.167 2.831; H -1.745 -0.953 2.325; H -0.204 -2.817 1.141; H 2.257 -1.804 0.894; F 1.578 0.111 -0.884; Cl -0.333 2.282 0.299"}}, {"species": "HCl", "name": "hydrogen chloride", "formula": "HCl", "smiles": "Cl", "spin": "singlet"}], "run_times": ["search over shapes, conformers and spins, with the learned potential OrbMol-v2, 4 runs (2 to 23 atoms): 9 to 250 s each on 4 vCPUs (AMD EPYC).", "PBE0-D3(BJ) relaxations and vibrations, in the DFT code, 2 runs (23 atoms): 226 to 250 s each on 16 vCPUs (AMD EPYC).", "single points in four functionals, with PBE0's charges and bond orders, in the DFT code, 3 runs (23 to 25 atoms): 112 to 216 s each on 16 vCPUs (AMD EPYC).", "PBE0-D3(BJ) relaxations and vibrations, in the DFT code, 2 runs (2 atoms): 4 s each on 4 vCPUs (AMD EPYC).", "single points in four functionals, with PBE0's charges and bond orders, in the DFT code, 2 runs (2 atoms): 8 to 9 s each on 4 vCPUs (AMD EPYC).", "CCSD(T) in a triple-zeta basis, and MP2 in a quadruple-zeta one, in the DFT code (23 atoms): 41 s on one H200.", "CCSD(T) in a triple-zeta basis, and MP2 in a quadruple-zeta one, in the DFT code, 2 runs (2 atoms): 3 s each on 4 vCPUs (AMD EPYC).", "CCSD(T) in a triple-zeta basis, and MP2 in a quadruple-zeta one, in the DFT code, 2 runs (23 to 25 atoms): 47 to 70 s each on one H100.", "search for the saddle point, with the learned potential OrbMol-v2 (25 atoms): 823 s on 4 vCPUs (AMD EPYC).", "PBE0-D3(BJ) saddle search and vibrations, in the DFT code (25 atoms): 229 s on 16 vCPUs (AMD EPYC)."]}